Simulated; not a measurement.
{"material": "R-3m CuAlO₂(01-12) on Pnma GeSe(100)", "family": "junctions of semiconductors and insulators", "design": {"substrate": "GeSe", "film": "CuAlO2", "fit": 1}, "method": "One abrupt interface between two stoichiometric slabs in vacuum, at 0 K, with the film strained to the substrate. Indices are on the axes of each space group's standard setting. Each crystal was relaxed beforehand in r²SCAN+rVV10 in VASP. The learned potential PET-MAD ranked its faces and endings, and with D3 chose the arrangement, and but for magnetic metals and some other magnets set the film's thinning and inner displacements and each slab's far face, which DFT holds as they are. r²SCAN+rVV10 in our DFT code (PAW, 480 eV, dipole correction) relaxed up to 6 Å on each side of the interface, and the same atoms of each slab alone, for up to three pairs of endings. The values are those of the pair with the highest work of separation less the cost of its two cuts, which is the potential's less what the bare slabs gain in DFT. Band edges are those of the unstrained bulk crystals in HSE06, plus any spin–orbit shift from r²SCAN in VASP, lined up by the atoms' potentials in each slab's middle, and followed to the interface along any field there.", "check_against_measurements": {"summary": "The valence offsets were compared with published measurements on 103 pairs, whatever face was measured, and the conduction offsets on 40, many of them derived from measured gaps. They were 0.91 and 0.93 eV off (root mean square). Half of the valence offsets were within 0.38 eV, but 19 missed by over 1 eV, and the worst by 3.9 eV. Sorted afterwards, those with a face that is said to be made neutral by a partly filled plane, or with a warning of a field, did no better than predicting no change, and those with a gap of over 6 eV were about 1.2 eV off. The work and the dipole are unchecked. About a fifth of the library was added after this comparison: most of its magnets, ordered alloys and semimetals, every crystal of over 24 atoms, and those with Pr, Nd or a noble gas.", "properties": {"valence offset": {"bar": "missed, with a mean error in a change of 0.92 eV, against a bar of 0.35 and 1.76 for predicting no change", "least_change_taken_as_resolved": "0.95 eV"}, "conduction offset": {"bar": "missed, with a mean error in a change of 0.70 eV, against a bar of 0.35 and 1.42 for predicting no change", "least_change_taken_as_resolved": "0.95 eV"}}}, "known_limit": "Our DFT code often warns that a k-mesh, which is shifted off Γ, lacks the crystal's symmetry. For 107 bulk crystals with that warning, the HSE06 gaps were within 0.1 eV of VASP's. Its effect on the slabs is untested.", "warnings": ["Nothing tests how far the two crystals would react in time, or whether this interface could be grown. Other faces, endings or oxygen contents can give very different values."], "caution": "Some of these results are doubtful; see the notes after them.", "substrate": {"formula": "GeSe", "space_group": "Pnma", "lattice_lengths_A": [10.904, 3.785, 4.571], "face": "(100)", "cells_in_the_ending": 1, "outer_planes_before_relaxing": "GeSe, GeSe at 2.6 Å", "on_the_relaxed_bare_face": "each element's outermost atom lies at a depth of 0.0 Å for Ge and 0.2 Å for Se", "hse06_gap_eV": 1.33, "r2scan_rvv10_gap_without_spin_orbit_coupling_eV": 1.04, "spin_orbit_coupling_included": true, "bare_ionisation_energy_eV": 4.97, "bare_electron_affinity_eV": 3.63}, "film": {"formula": "CuAlO2", "space_group": "R-3m", "lattice_lengths_A": [2.834, 2.834, 16.945], "face": "(01-12)", "cells_in_the_ending": 1, "outer_planes_before_relaxing": "O, CuAl at 0.5 Å, O at 1.0 Å, O at 2.4 Å", "on_the_relaxed_bare_face": "each element's outermost atom lies at a depth of 0.0 Å for O, 0.5 Å for Cu and 0.5 Å for Al", "note": "The lattice lengths are the unstrained crystal's, and the bare levels the strained film's.", "hse06_gap_eV": 3.5, "r2scan_rvv10_gap_without_spin_orbit_coupling_eV": 2.24, "spin_orbit_coupling_included": true, "bare_ionisation_energy_eV": 5.78, "bare_electron_affinity_eV": 2.29}, "fit": "5 cells of CuAlO₂(01-12) on 5 of GeSe(100), with [01-1-1] along [011], in 86.5 Å² and 260 atoms; the film is strained by +3.1% and +0.7% in the plane and −1.0% along its normal", "values": {"valence_offset_eV": -0.79, "conduction_offset_eV": 1.38, "work_of_separation_J_per_m2": 0.56, "shortest_distance_across_A": 2.73, "interface_dipole_eV": 0.03, "alignment": "straddling (type I), with the lower conduction edge in GeSe and the higher valence edge in GeSe"}, "standard_errors": {}, "definitions": {"valence_offset_eV": "The film's valence edge less the substrate's.", "conduction_offset_eV": "The film's conduction edge less the substrate's.", "work_of_separation_J_per_m2": "The energy to part the interface into two relaxed slabs, with the film still strained.", "shortest_distance_across_A": "The shortest distance between an atom of the substrate and one of the film.", "interface_dipole_eV": "How far joining raises the film's levels against the substrate's, from where a common vacuum level puts them."}, "search": ["the learned potential PET-MAD, with D3's dispersion, relaxed 32 placings, and has a work of separation of 0.55 J/m² for this one", "GeSe ends, before relaxing and in one cell of its face, in GeSe, GeSe at 2.6 Å", "CuAlO₂ ends, before relaxing and in one cell of its face, in O, CuAl at 0.5 Å, O at 1.0 Å, O at 2.4 Å"], "other_endings": [], "bonding": "shortest distance across 2.73 Å (O–Ge, the film's atom first); contacts within 1.17 times their covalent radii and 0.7 Å of both atoms' shortest: Cu–Ge 1.2 per nm² at 2.89 Å", "structure": {"cell_A": [[3.785, 4.571, 0.0], [-11.356, 9.142, 0.0], [0.0, 0.0, 57.6]], "symbols": "Ge Se Se Ge Ge Se Se Ge Ge Se Se Ge Ge Se Se Ge Ge Se Se Ge Ge Se Se Ge Ge Se Se Ge Ge Se Se Ge Ge Se Se Ge Ge Se Se Ge Ge Se Se Ge Ge Se Se Ge Ge Se Se Ge Ge Se Se Ge Ge Se Se Ge Ge Se Se Ge Ge Se Se Ge Ge Se Se Ge Ge Se Se Ge Ge Se Se Ge Ge Se Se Ge Ge Se Se Ge Ge Se Se Ge Ge Se Se Ge Ge Se Se Ge O Cu Al O O Cu Al O O Cu Al O O Cu Al O O Cu Al O O Cu Al O O Cu Al O O Cu Al O O Cu Al O O Cu Al O O Cu Al O O Cu Al O O Cu Al O O Cu Al O O Cu Al O O Cu Al O O Cu Al O O Cu Al O O Cu Al O O Cu Al O O Cu Al O O Cu Al O O Cu Al O O Cu Al O O Cu Al O O Cu Al O O Cu Al O O Cu Al O O Cu Al O O Cu Al O O Cu Al O O Cu Al O O Cu Al O O Cu Al O O Cu Al O O Cu Al O O Cu Al O O Cu Al O O Cu Al O O Cu Al O", "substrate_atoms": 100, "positions_from_the_learned_potential_A": [[-8.52, 7.39, 6.64], [-10.41, 9.11, 6.85], [-4.73, 11.4, 9.12], [-6.63, 9.69, 9.33], [-8.52, 8.61, 12.16], [-6.62, 11.48, 12.43], [-4.73, 9.19, 14.65], [-6.62, 10.9, 14.92], [-8.52, 7.39, 17.61], [-10.41, 9.09, 17.88], [-4.73, 11.38, 20.11], [-6.62, 9.67, 20.37], [-8.52, 8.61, 23.06], [-6.62, 11.48, 23.33], [-4.73, 9.19, 25.56], [-6.62, 10.9, 25.83], [-8.57, 7.35, 28.71], [-10.35, 9.16, 28.93], [-4.79, 11.25, 31.27], [-6.74, 9.53, 31.24], [-0.95, 7.39, 6.64], [-2.84, 9.11, 6.85], [-0.95, 6.83, 9.12], [-2.84, 5.12, 9.33], [-4.73, 4.04, 12.16], [-2.84, 6.91, 12.43], [-0.95, 4.62, 14.65], [-2.84, 6.33, 14.92], [-0.95, 7.39, 17.61], [-2.84, 9.09, 17.88], [-0.95, 6.81, 20.11], [-2.84, 5.1, 20.37], [-4.73, 4.04, 23.06], [-2.84, 6.91, 23.33], [-0.95, 4.62, 25.56], [-2.84, 6.33, 25.83], [-0.92, 7.42, 28.67], [-2.89, 9.04, 28.94], [-0.89, 6.81, 31.2], [-2.85, 5.12, 31.41], [-4.74, 7.39, 6.64], [-6.63, 9.11, 6.85], [-4.73, 6.83, 9.12], [-2.84, 9.69, 9.33], [-4.73, 8.61, 12.16], [-6.62, 6.91, 12.43], [-4.73, 4.62, 14.65], [-6.62, 6.33, 14.92], [-4.73, 7.39, 17.61], [-6.62, 9.09, 17.88], [-4.73, 6.81, 20.11], [-2.84, 9.67, 20.37], [-4.73, 8.61, 23.06], [-6.62, 6.91, 23.33], [-4.73, 4.62, 25.56], [-6.62, 6.33, 25.83], [-4.77, 7.3, 28.57], [-6.66, 9.01, 28.74], [-4.81, 6.76, 31.07], [-2.87, 9.63, 31.38], [-8.52, 11.96, 6.64], [0.94, 4.54, 6.85], [-8.52, 11.4, 9.12], [-10.41, 9.69, 9.33], [2.84, 4.04, 12.16], [0.95, 2.34, 12.43], [-8.52, 9.19, 14.65], [0.95, 1.75, 14.92], [-8.52, 11.96, 17.61], [0.95, 4.52, 17.88], [-8.52, 11.38, 20.11], [-10.41, 9.67, 20.37], [2.84, 4.04, 23.06], [0.95, 2.34, 23.33], [-8.52, 9.19, 25.56], [0.95, 1.75, 25.83], [-8.45, 12.07, 28.55], [1.02, 4.66, 28.85], [-8.42, 11.48, 31.0], [-10.3, 9.87, 31.42], [-0.95, 2.82, 6.64], [-2.84, 4.54, 6.85], [-0.95, 2.26, 9.12], [0.94, 5.12, 9.33], [-0.95, 4.04, 12.16], [-2.84, 2.34, 12.43], [2.84, 4.62, 14.65], [0.95, 6.33, 14.92], [-0.95, 2.82, 17.61], [-2.84, 4.52, 17.88], [-0.95, 2.23, 20.11], [0.95, 5.1, 20.37], [-0.95, 4.04, 23.06], [-2.84, 2.34, 23.33], [2.84, 4.62, 25.56], [0.95, 6.33, 25.83], [-0.88, 2.91, 28.66], [-2.81, 4.56, 28.88], [-0.86, 2.4, 31.17], [1.06, 5.19, 31.29], [-0.82, 7.05, 50.96], [-3.46, 3.86, 50.49], [-2.57, 7.21, 50.42], [-2.27, 5.27, 50.1], [-2.44, 7.37, 48.6], [-5.07, 4.19, 48.15], [-2.05, 5.54, 48.18], [-3.91, 5.56, 47.7], [-1.78, 5.88, 46.34], [-0.62, 7.26, 45.85], [-3.65, 5.89, 45.84], [-3.25, 4.08, 45.34], [-3.35, 6.25, 44.02], [-2.2, 7.65, 43.51], [-2.95, 4.45, 43.51], [-4.82, 4.47, 43.0], [-2.66, 4.81, 41.68], [-1.5, 6.2, 41.18], [-4.53, 4.83, 41.18], [-0.34, 7.59, 40.67], [-4.23, 5.19, 39.35], [-3.08, 6.58, 38.84], [-3.83, 3.38, 38.84], [-1.92, 7.97, 38.35], [-3.57, 3.71, 36.99], [-2.42, 5.08, 36.53], [-1.65, 8.3, 36.5], [-1.26, 6.47, 36.09], [-1.42, 8.57, 34.6], [-4.03, 5.4, 34.2], [-1.11, 6.65, 34.24], [-2.88, 6.79, 33.78], [1.45, 5.22, 50.96], [-1.19, 2.03, 50.49], [-0.3, 5.38, 50.42], [0.0, 3.44, 50.1], [-0.17, 5.54, 48.6], [-2.8, 2.36, 48.15], [0.22, 3.71, 48.18], [-1.64, 3.73, 47.7], [0.49, 4.05, 46.34], [1.65, 5.44, 45.85], [-1.38, 4.06, 45.84], [-0.98, 2.25, 45.34], [-1.08, 4.43, 44.02], [0.07, 5.82, 43.51], [-0.68, 2.62, 43.51], [-2.55, 2.64, 43.0], [-0.39, 2.98, 41.68], [0.77, 4.37, 41.18], [-2.26, 3.0, 41.18], [1.93, 5.76, 40.67], [-1.96, 3.36, 39.35], [-0.8, 4.76, 38.84], [-1.56, 1.56, 38.84], [0.36, 6.14, 38.35], [-1.31, 1.87, 36.98], [-0.16, 3.25, 36.54], [0.61, 6.46, 36.5], [1.01, 4.63, 36.09], [0.82, 6.71, 34.58], [-1.81, 3.55, 34.15], [1.12, 4.77, 34.25], [-0.65, 4.93, 33.8], [-7.64, 12.53, 50.96], [-10.27, 9.35, 50.49], [1.97, 3.55, 50.42], [-9.08, 10.76, 50.1], [2.1, 3.72, 48.6], [-0.53, 0.53, 48.15], [-8.86, 11.03, 48.18], [0.63, 1.91, 47.7], [-8.6, 11.36, 46.34], [-7.44, 12.75, 45.85], [0.89, 2.24, 45.84], [-10.06, 9.57, 45.34], [1.19, 2.6, 44.02], [2.35, 3.99, 43.51], [-9.77, 9.93, 43.51], [-0.28, 0.81, 43.0], [-9.47, 10.29, 41.68], [-8.31, 11.69, 41.18], [0.01, 1.17, 41.18], [-7.16, 13.08, 40.67], [0.31, 1.54, 39.35], [1.47, 2.93, 38.84], [-10.65, 8.87, 38.84], [2.63, 4.31, 38.36], [-10.39, 9.2, 36.99], [-9.23, 10.56, 36.55], [2.88, 4.63, 36.51], [-8.06, 11.94, 36.11], [3.08, 4.87, 34.59], [0.49, 1.67, 34.17], [-7.95, 12.11, 34.28], [1.64, 3.06, 33.83], [-5.37, 10.7, 50.96], [-8.0, 7.52, 50.49], [-7.11, 10.86, 50.42], [-6.81, 8.93, 50.1], [-6.99, 11.03, 48.6], [-9.61, 7.84, 48.15], [-6.59, 9.2, 48.18], [-8.46, 9.22, 47.7], [-6.33, 9.53, 46.34], [-5.16, 10.92, 45.85], [-8.19, 9.55, 45.84], [-7.79, 7.74, 45.34], [-7.9, 9.91, 44.02], [-6.74, 11.3, 43.51], [-7.5, 8.1, 43.51], [-9.37, 8.12, 43.0], [-7.2, 8.47, 41.68], [-6.04, 9.86, 41.18], [-9.07, 8.49, 41.18], [-4.89, 11.25, 40.67], [-8.77, 8.85, 39.35], [-7.62, 10.24, 38.84], [-8.38, 7.04, 38.84], [-6.46, 11.63, 38.36], [-8.11, 7.38, 37.0], [-6.95, 8.75, 36.53], [-6.19, 11.96, 36.52], [-5.79, 10.14, 36.09], [-5.98, 12.23, 34.61], [-8.59, 9.06, 34.16], [-5.62, 10.35, 34.27], [-7.4, 10.44, 33.77], [-3.1, 8.88, 50.96], [-5.73, 5.69, 50.49], [-4.84, 9.04, 50.42], [-4.54, 7.1, 50.1], [-4.72, 9.2, 48.6], [-7.34, 6.02, 48.15], [-4.32, 7.37, 48.18], [-6.18, 7.39, 47.7], [-4.05, 7.71, 46.34], [-2.89, 9.09, 45.85], [-5.92, 7.72, 45.84], [-5.52, 5.91, 45.34], [-5.62, 8.08, 44.02], [-4.47, 9.48, 43.51], [-5.22, 6.28, 43.51], [-7.1, 6.29, 43.0], [-4.93, 6.64, 41.68], [-3.77, 8.03, 41.18], [-6.8, 6.66, 41.18], [-2.61, 9.42, 40.67], [-6.5, 7.02, 39.35], [-5.35, 8.41, 38.84], [-6.1, 5.21, 38.84], [-4.18, 9.8, 38.35], [-5.83, 5.54, 36.99], [-4.68, 6.92, 36.52], [-3.91, 10.14, 36.51], [-3.52, 8.31, 36.07], [-3.68, 10.44, 34.61], [-6.3, 7.28, 34.19], [-3.37, 8.51, 34.22], [-5.14, 8.66, 33.76]], "relaxed_positions_A": [[-8.52, 7.39, 6.64], [-10.41, 9.11, 6.85], [-4.73, 11.4, 9.12], [-6.63, 9.69, 9.33], [-8.52, 8.61, 12.16], [-6.62, 11.48, 12.43], [-4.73, 9.19, 14.65], [-6.62, 10.9, 14.92], [-8.52, 7.39, 17.61], [-10.41, 9.09, 17.88], [-4.73, 11.38, 20.11], [-6.62, 9.67, 20.37], [-8.52, 8.61, 23.06], [-6.62, 11.48, 23.33], [-4.73, 9.19, 25.56], [-6.62, 10.9, 25.83], [-8.58, 7.35, 28.7], [-10.36, 9.14, 28.93], [-4.8, 11.25, 31.27], [-6.75, 9.53, 31.26], [-0.95, 7.39, 6.64], [-2.84, 9.11, 6.85], [-0.95, 6.83, 9.12], [-2.84, 5.12, 9.33], [-4.73, 4.04, 12.16], [-2.84, 6.91, 12.43], [-0.95, 4.62, 14.65], [-2.84, 6.33, 14.92], [-0.95, 7.39, 17.61], [-2.84, 9.09, 17.88], [-0.95, 6.81, 20.11], [-2.84, 5.1, 20.37], [-4.73, 4.04, 23.06], [-2.84, 6.91, 23.33], [-0.95, 4.62, 25.56], [-2.84, 6.33, 25.83], [-0.91, 7.43, 28.68], [-2.89, 9.04, 28.94], [-0.89, 6.83, 31.2], [-2.86, 5.13, 31.43], [-4.74, 7.39, 6.64], [-6.63, 9.11, 6.85], [-4.73, 6.83, 9.12], [-2.84, 9.69, 9.33], [-4.73, 8.61, 12.16], [-6.62, 6.91, 12.43], [-4.73, 4.62, 14.65], [-6.62, 6.33, 14.92], [-4.73, 7.39, 17.61], [-6.62, 9.09, 17.88], [-4.73, 6.81, 20.11], [-2.84, 9.67, 20.37], [-4.73, 8.61, 23.06], [-6.62, 6.91, 23.33], [-4.73, 4.62, 25.56], [-6.62, 6.33, 25.83], [-4.77, 7.3, 28.57], [-6.66, 9.0, 28.73], [-4.81, 6.77, 31.06], [-2.87, 9.64, 31.39], [-8.52, 11.96, 6.64], [0.94, 4.54, 6.85], [-8.52, 11.4, 9.12], [-10.41, 9.69, 9.33], [2.84, 4.04, 12.16], [0.95, 2.34, 12.43], [-8.52, 9.19, 14.65], [0.95, 1.75, 14.92], [-8.52, 11.96, 17.61], [0.95, 4.52, 17.88], [-8.52, 11.38, 20.11], [-10.41, 9.67, 20.37], [2.84, 4.04, 23.06], [0.95, 2.34, 23.33], [-8.52, 9.19, 25.56], [0.95, 1.75, 25.83], [-8.46, 12.07, 28.52], [1.01, 4.66, 28.83], [-8.44, 11.46, 30.97], [-10.33, 9.89, 31.45], [-0.95, 2.82, 6.64], [-2.84, 4.54, 6.85], [-0.95, 2.26, 9.12], [0.94, 5.12, 9.33], [-0.95, 4.04, 12.16], [-2.84, 2.34, 12.43], [2.84, 4.62, 14.65], [0.95, 6.33, 14.92], [-0.95, 2.82, 17.61], [-2.84, 4.52, 17.88], [-0.95, 2.23, 20.11], [0.95, 5.1, 20.37], [-0.95, 4.04, 23.06], [-2.84, 2.34, 23.33], [2.84, 4.62, 25.56], [0.95, 6.33, 25.83], [-0.89, 2.93, 28.62], [-2.82, 4.57, 28.87], [-0.87, 2.43, 31.13], [1.07, 5.23, 31.29], [-0.83, 7.03, 50.94], [-3.46, 3.85, 50.47], [-2.58, 7.19, 50.41], [-2.28, 5.26, 50.08], [-2.45, 7.36, 48.58], [-5.08, 4.17, 48.13], [-2.06, 5.53, 48.17], [-3.92, 5.55, 47.68], [-1.79, 5.86, 46.32], [-0.63, 7.25, 45.83], [-3.66, 5.88, 45.83], [-3.26, 4.07, 45.32], [-3.36, 6.24, 44.0], [-2.2, 7.63, 43.49], [-2.96, 4.43, 43.49], [-4.83, 4.45, 42.99], [-2.66, 4.8, 41.67], [-1.51, 6.19, 41.16], [-4.54, 4.82, 41.16], [-0.35, 7.58, 40.65], [-4.24, 5.18, 39.33], [-3.08, 6.57, 38.83], [-3.84, 3.37, 38.83], [-1.92, 7.96, 38.33], [-3.57, 3.7, 36.97], [-2.42, 5.08, 36.53], [-1.65, 8.29, 36.49], [-1.26, 6.47, 36.07], [-1.42, 8.57, 34.58], [-4.03, 5.4, 34.17], [-1.11, 6.65, 34.24], [-2.88, 6.79, 33.75], [1.44, 5.21, 50.94], [-1.19, 2.02, 50.47], [-0.31, 5.37, 50.41], [-0.01, 3.43, 50.08], [-0.18, 5.53, 48.58], [-2.81, 2.35, 48.13], [0.21, 3.7, 48.17], [-1.65, 3.72, 47.68], [0.48, 4.04, 46.32], [1.64, 5.42, 45.83], [-1.39, 4.05, 45.83], [-0.99, 2.24, 45.32], [-1.09, 4.41, 44.0], [0.07, 5.81, 43.49], [-0.69, 2.61, 43.49], [-2.56, 2.62, 42.99], [-0.39, 2.97, 41.67], [0.76, 4.36, 41.16], [-2.27, 2.99, 41.16], [1.92, 5.75, 40.65], [-1.97, 3.35, 39.33], [-0.81, 4.74, 38.83], [-1.57, 1.54, 38.83], [0.35, 6.13, 38.33], [-1.31, 1.87, 36.97], [-0.16, 3.25, 36.54], [0.61, 6.46, 36.49], [1.01, 4.63, 36.08], [0.83, 6.71, 34.57], [-1.8, 3.54, 34.16], [1.13, 4.77, 34.24], [-0.64, 4.93, 33.78], [-7.65, 12.52, 50.94], [-10.28, 9.33, 50.47], [1.96, 3.54, 50.41], [-9.09, 10.75, 50.08], [2.09, 3.7, 48.58], [-0.54, 0.52, 48.13], [-8.87, 11.01, 48.17], [0.62, 1.89, 47.68], [-8.6, 11.35, 46.32], [-7.44, 12.74, 45.83], [0.89, 2.22, 45.83], [-10.07, 9.56, 45.32], [1.18, 2.58, 44.0], [2.34, 3.98, 43.49], [-9.78, 9.92, 43.49], [-0.29, 0.8, 42.99], [-9.48, 10.28, 41.67], [-8.32, 11.67, 41.16], [0.01, 1.16, 41.16], [-7.16, 13.06, 40.65], [0.3, 1.52, 39.33], [1.46, 2.92, 38.83], [-10.65, 8.86, 38.83], [2.62, 4.3, 38.34], [-10.4, 9.19, 36.97], [-9.23, 10.56, 36.55], [2.88, 4.62, 36.5], [-8.07, 11.94, 36.09], [3.09, 4.87, 34.57], [0.5, 1.68, 34.14], [-7.94, 12.11, 34.27], [1.65, 3.07, 33.8], [-5.38, 10.69, 50.94], [-8.01, 7.51, 50.47], [-7.12, 10.85, 50.41], [-6.82, 8.92, 50.08], [-6.99, 11.02, 48.58], [-9.62, 7.83, 48.13], [-6.6, 9.19, 48.17], [-8.46, 9.21, 47.68], [-6.33, 9.52, 46.32], [-5.17, 10.91, 45.83], [-8.2, 9.54, 45.83], [-7.8, 7.73, 45.32], [-7.9, 9.9, 44.0], [-6.75, 11.29, 43.49], [-7.5, 8.09, 43.49], [-9.37, 8.11, 42.99], [-7.21, 8.45, 41.67], [-6.05, 9.85, 41.16], [-9.08, 8.47, 41.16], [-4.89, 11.24, 40.65], [-8.78, 8.84, 39.33], [-7.63, 10.23, 38.83], [-8.38, 7.03, 38.83], [-6.46, 11.62, 38.34], [-8.11, 7.37, 36.98], [-6.95, 8.75, 36.53], [-6.19, 11.95, 36.5], [-5.79, 10.13, 36.08], [-5.98, 12.24, 34.6], [-8.57, 9.06, 34.17], [-5.62, 10.35, 34.26], [-7.39, 10.44, 33.74], [-3.1, 8.86, 50.94], [-5.74, 5.68, 50.47], [-4.85, 9.02, 50.41], [-4.55, 7.09, 50.08], [-4.72, 9.19, 48.58], [-7.35, 6.0, 48.13], [-4.33, 7.36, 48.17], [-6.19, 7.38, 47.68], [-4.06, 7.69, 46.32], [-2.9, 9.08, 45.83], [-5.93, 7.71, 45.83], [-5.53, 5.9, 45.32], [-5.63, 8.07, 44.0], [-4.48, 9.46, 43.49], [-5.23, 6.26, 43.49], [-7.1, 6.28, 42.99], [-4.94, 6.62, 41.67], [-3.78, 8.02, 41.16], [-6.81, 6.65, 41.16], [-2.62, 9.41, 40.65], [-6.51, 7.01, 39.33], [-5.36, 8.4, 38.83], [-6.11, 5.2, 38.83], [-4.19, 9.79, 38.33], [-5.84, 5.54, 36.97], [-4.68, 6.92, 36.52], [-3.91, 10.13, 36.49], [-3.52, 8.31, 36.05], [-3.68, 10.44, 34.6], [-6.29, 7.27, 34.18], [-3.36, 8.5, 34.21], [-5.14, 8.66, 33.74]], "largest_force_eV_per_A": 0.078}, "notes_on_the_results": {"warnings": ["The calculated cell of GeSe differs in shape from its measured one by over 5%, so the fit and the strains may not be the real crystal's."]}, "run_times": ["structure search with the learned potential PET-MAD and D3 (260 atoms): 499 s on 16 vCPUs (AMD EPYC).", "r²SCAN+rVV10 potentials and edges of a bulk crystal in our DFT code, 2 runs (4 to 8 atoms): 5 to 7 s each on 16 vCPUs (AMD EPYC).", "HSE06 band edges of a bulk crystal in our DFT code, 2 runs (4 to 8 atoms): 6 to 10 s each on 16 vCPUs (AMD EPYC).", "r²SCAN+rVV10 relaxation of a slab in our DFT code, 3 runs (100 to 260 atoms): 288 to 1,581 s each on 16 vCPUs (AMD EPYC, Intel Xeon).", "r²SCAN+rVV10 single point of a slab in our DFT code, 3 runs (100 to 260 atoms): 114 to 620 s each on 16 vCPUs (AMD EPYC, Intel Xeon)."]}